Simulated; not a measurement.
{"formula": "ThSi", "space_group": "Pnma", "property": "relaxed structure and ground state", "method": {"name": "r²SCAN", "program": "dft", "spin_orbit_shift_from": {"band gap": "r²SCAN+SOC", "formation energy": "r²SCAN+SOC"}, "in_general": "The crystal is relaxed with density functional theory in a plane-wave PAW code, using r²SCAN, a meta-GGA functional, with spin. DFT starts from a learned potential's guess (PET-MAD or PET-OMat) where that lies near the starting structure, and from the starting structure too where the guess goes far. A few collinear magnetic orders are tried wherever a moment survives, and the relaxation keeps the starting symmetry unless such an order lowers it. All this is at 0 K, for perfectly ordered crystals, without zero-point energy, spin–orbit coupling, a Hubbard U or long-range dispersion forces."}, "notes": ["Thorium has no stable isotope, so this crystal is radioactive."], "values": {"volume_Å3_per_atom": 24.39, "density_g_per_cm3": 8.86, "formation_energy_eV_per_atom": -0.718, "cohesive_energy_eV_per_atom": 6.02, "band_gap_eV": 0.0, "formation_energy_with_spin_orbit_eV_per_atom": -0.734, "band_gap_with_spin_orbit_eV": 0.0, "magnetic_order": "none"}, "structure": {"cell": {"a": 7.99, "b": 4.127, "c": 5.917}, "sites": [["Th", "4c", 0.18, 0.25, 0.1236], ["Si", "4c", 0.0379, 0.25, 0.6262]], "relaxed_in": "r²SCAN", "starting_structure": "a measured one from the Crystallography Open Database", "before_relaxation": {"space_group": "Pnma", "cell": {"a": 7.88, "b": 4.15, "c": 5.89}, "sites": [["Th", "4c", 0.18, 0.25, 0.13], ["Si", "4c", 0.03, 0.25, 0.61]]}}, "measured": ["Measured at an unlisted temperature: a = 7.880 Å, b = 4.150 Å and c = 5.890 Å (Jacobson et al., Journal of the American Chemical Society 78, 4850, 1956; COD 4124657). The relaxed volume is 1.3% larger. In the measured cell, the relaxed fractional coordinates put every atom within 0.12 Å of its measured place. One Si atom's 2 nearest Si in the measured crystal lie at a mean of 2.49 Å, and in the relaxed one the same atoms lie at a mean of 2.62 Å. Either the calculation or the measurement may be at fault, since published coordinates are often much less sure than the cell."], "notes_on_the_results": {"notes": ["Relaxed ThSi: space group Pnma, 8 atoms in the primitive cell, 24.39 Å³ per atom, 8.86 g/cm³", "Neighbours: Th has 7 Si at 3.06 to 3.22 Å and 6 Th (4 at 3.78 and 2 at 3.83 Å). Si has 2 Si at 2.62 Å (104° apart) and 7 Th at 3.06 to 3.22 Å.", "Formation energy: −0.718 eV per atom, from fcc Th (space group Fm-3m) and Si (space group Fd-3m).", "Cohesive energy: 6.02 eV per atom, from free atoms. The elements' own are Th 5.94, Si 4.67. Th's measured enthalpy of sublimation is 6.2 eV (the OECD NEA's Chemical Thermodynamics). The method's error in an element's own can carry over to a compound's. The calculated values leave out spin–orbit coupling, which raises the cohesive energy of this crystal by 0.01 eV per atom, to 6.03. That estimate combines the change in its formation energy with those in the elements' own cohesive energies.", "Magnetism: no moments. No lower state came from starting with parallel or opposed spins.", "Band gap (r²SCAN): none, so it is a metal. The density of states at the Fermi level, averaged over about 0.1 eV, is 0.55 per eV per atom.", "In r²SCAN it is a metal with spin–orbit coupling and without it. The coupling lowers the density of states at the Fermi level by 0.04 per eV per atom, to 0.51.", "In r²SCAN the coupling lowers the formation energy by 0.016 eV per atom, to −0.734."]}, "run_times": {"this_calculation": ["r²SCAN single point, 10 runs (8 atoms): from 9 s (180 k-points, light settings) to 28 s (180 k-points, spin-polarised, light settings) on 4 vCPUs (AMD EPYC), summing to 2.9 min.", "r²SCAN single point, 2 runs (16 atoms, 90 k-points, spin-polarised, light settings): 8 to 12 s each on 16 vCPUs (AMD EPYC).", "r²SCAN relaxation (8 atoms, 210 k-points, 6 steps): 8 s on 16 vCPUs (AMD EPYC).", "r²SCAN single point with band energies (8 atoms, 240 k-points, bands at 212 k-points): 9 s on 16 vCPUs (AMD EPYC).", "r²SCAN single point with density of states (8 atoms, 108 k-points, 864-point k-mesh for the density of states): 7 s on 16 vCPUs (AMD EPYC).", "r²SCAN+SOC single point with density of states (8 atoms, 108 k-points, 864-point k-mesh for the density of states): 29 s on 16 vCPUs (AMD EPYC).", "Together these used 31 vCPU-minutes."]}}